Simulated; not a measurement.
{"formula": "PtAgAu3", "space_group": "C2/c", "property": "optical response and colour of a metal", "method": {"name": "r²SCAN", "program": "dft", "known_error": "In our tests on 21 metals, its reflectance near 633 nm missed the measured one by 4 percentage points in the median, but by 19 to 28 in copper, TiN and AuAl₂, and in an earlier test by 38 in VN."}, "notes": ["The spectrum is that of independent particles, without local fields or spin–orbit coupling. The free electrons' damping isn't calculated, but taken as 0.1 eV. The transitions between bands are smeared by 0.1 eV, and their lifetimes, which would smooth peaks and dips, are left out.", "A reflectance is a flat surface's at normal incidence, and the colour is that of its mirror reflection in daylight. They and ε are means over polarisations. The film is free-standing and has that mean ε, and the sunlight is AM1.5G. The sphere is far smaller than the wavelength, and a value for a range is a mean over photon energy.", "r²SCAN puts the filled d bands of Ag and Au too high, so any transitions from them begin too low, in a true metal by some tenths of an eV.", "The lowest plasmon is taken as the first energy at which ε₁ rises through zero with an ε₂ under 2, or under 5 if that zero is sharp. The strongest peak of energy loss can lie far higher. Over 8 eV ε₁ often grazes zero, so the plasmon can be many eV wide, and another zero could have counted. Its energy hasn't been tested against measurement."], "structure": {"cell": {"a": 4.932, "b": 14.536, "c": 4.933, "beta": 106.46}, "sites": [["Pt", "4e", 0, 0.1483, 0.25], ["Ag", "4e", 0, 0.3478, 0.25], ["Au", "4e", 0, 0.5526, 0.25], ["Au", "4e", 0, 0.7513, 0.25], ["Au", "4e", 0, 0.9502, 0.25]], "relaxed_in": "r²SCAN", "starting_structure": "a calculated one from the Alexandria database"}, "values": {"unscreened_plasma_energy_of_free_electrons_eV": 6.42, "least_unscreened_plasma_energy_over_polarisations_eV": 5.77, "polarisation_of_plasmon_and_onset": "in the direction in which the crystal conducts best", "lowest_plasmon_eV": 22.22, "interband_onset_eV": null, "reflectance_percent": {"450 nm": 53, "550 nm": 56, "633 nm": 59, "650 nm": 60}, "permittivity_at_633_nm": {"ε1": -6.6, "ε2": 14}, "interband_ε2": {"0.5 eV": 79, "0.75 eV": 29, "1 eV": 15, "1.25 eV": 15, "1.5 eV": 14, "2 eV": 13, "3 eV": 9.8, "5 eV": 4.9}, "plasmonic_quality_−ε1/ε2_at_633_nm": 0.48, "colour_CIELAB": {"L*": 80, "a*": 1, "b*": 4, "C*": 4}, "sunlight_absorbed_by_an_opaque_piece_percent": 32, "daylight_through_a_10_nm_film_percent": 31, "width_of_hyperbolic_range_eV": 0.0, "absorption_of_a_small_sphere_in_water_um2_per_um3": {"400 to 700 nm": 22, "700 to 1350 nm": 5.2}, "mean_interband_ε2_from_800_to_2500_nm": 25}, "ground_state": {"method": "r²SCAN", "program": "dft", "energy_above_hull_meV_per_atom": 26, "magnetic_order": "none"}, "notes_on_the_results": {"notes": ["The free electrons' plasma energy is 6.42 eV (7.0 at 27° from a, 6.4 along b and 5.8 at 43° from c). The plasmon is given for light polarised in the direction in which the crystal conducts best. That polarisation's ε₁ first rises through zero at 5.34 eV, but with an ε₂ of 4.6 that is too damped to count as a plasmon. With such a loss a zero counts only if its width is under a fifth of its energy, and this one's width is more than that energy. The lowest zero that is sharp, or has little loss, is the plasmon at 22.22 eV.", "For light polarised in the direction in which the crystal conducts best, the ε₂ of the transitions between bands is already over 1 at 0.3 eV, the lowest energy that is looked at, so no onset is given. A clear window, in which it stays under 1 just above the plasmon, is looked for only where the plasmon lies under 5 eV.", "At 633 nm, depending on the polarisation, the reflectance runs from 55 to 62%, a contrast of 7 points.", "The absorption of a small sphere of it in water has no strong, clear peak between 0.5 and 5 eV, but rises to 76 μm² per μm³ by 5 eV. The sphere's plasmon needs ε₁ near −3.5 and a small ε₂.", "From 5.27 eV to 5.36 eV, ε₁ is negative for one polarisation and positive for another. But to count as hyperbolic it has to be larger in size than ε₂ in both, and no such range is 0.05 eV wide. Within that stretch it comes nearest at 5.31 eV, where ε is −0.07 + 4.7i nearly perpendicular to the bc plane and 0.07 + 4.6i along b."]}, "run_times": {"this_property": ["r²SCAN single point with independent-particle optics (10 atoms, 360 k-points, 158 bands, k·p interpolation between the k-points): 2.9 min on 16 vCPUs (Intel Xeon)."]}}